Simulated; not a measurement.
{"formula": "MgFeCoP2", "space_group": "I-4m2", "property": "plasma frequency and Fermi velocity", "method": {"name": "r²SCAN", "program": "The DFT code and BoltzTraP2 26.3.1", "known_error": "In our tests on 28 metals, its plasma frequencies missed the measured ones by 13% in the median and were mostly too high, most of all in the magnets Fe and FeSn, at 1.7 and 2.6 times the measured."}, "notes": ["BoltzTraP2 interpolated the bands from 330 irreducible k-points. The sums over the Fermi surface are at 300 K, without spin–orbit coupling. The plasma frequency is Drude's, unscreened. All electrons are taken to have one mean free path λ, which isn't calculated. Correlations that make electrons heavier are left out.", "The remaining notes are on the crystal's structure and ground state.", "r²SCAN puts the magnetic metals Cr, Fe and Co too low in energy beside many of their compounds, so one that has been made can seem unstable, most of all where that element is among its competing phases."], "structure": {"cell": {"a": 3.722, "c": 9.061}, "sites": [["Mg", "2a", 0, 0, 0], ["Fe", "2c", 0, 0.5, 0.25], ["Co", "2d", 0, 0.5, 0.75], ["P", "4e", 0, 0, 0.3763]], "relaxed_in": "r²SCAN", "starting_structure": "a calculated one from the Alexandria database"}, "values": {"plasma_frequency_eV": 3.62, "rms_fermi_velocity_1e5_m_per_s": 4.63, "resistivity_times_mean_free_path_1e-16_ohm_m2": 17.7, "lowest_plasma_frequency_eV": 3.56, "highest_plasma_frequency_eV": 3.74, "resistivity_times_mean_free_path_along_best_axis_1e-16_ohm_m2": 16.4, "resistivity_times_mean_free_path_along_worst_axis_1e-16_ohm_m2": 18.4}, "ground_state": {"method": "r²SCAN", "program": "dft", "energy_above_hull_meV_per_atom": 59, "magnetic_order": "none"}, "notes_on_the_results": {"notes": ["The plasma frequency is 3.56 eV in the ab plane and 3.74 along c, with a root mean square of 3.62. On their own k-mesh, these sums have 0.29 states per eV and atom at the Fermi level.", "The resistivity times λ is 18.4 × 10⁻¹⁶ Ω m² in the ab plane and 16.4 along c, with a harmonic mean of 17.7."]}, "run_times": {"this_property": ["r²SCAN single point with band energies, 3 runs (5 atoms, 864 k-points): from 8 s (bands at 108 k-points) to 15 s (bands at 320 k-points) on 4 vCPUs (AMD EPYC), summing to 37 s.", "BoltzTraP2, band interpolation and Boltzmann transport, 2 runs (5 atoms, 3 bands): 4 s (108 irreducible k-points) and 6 s (330 irreducible k-points) on 4 vCPUs (AMD EPYC).", "Together these used 3.1 vCPU-minutes."]}}